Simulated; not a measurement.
{"formula": "NaScIn2I6", "space_group": "R3", "property": "relaxed structure and formation energy", "method": {"name": "r²SCAN+rVV10", "program": "our DFT code"}, "notes": ["A learned potential took the relaxation's first steps, and DFT finished it. No distortion of lower symmetry was looked for, except any that an order of spins or orbitals brings, so the crystal may be unstable against one.", "The values with spin–orbit coupling rest on a further run, with no atom moved. All the others leave it out. In our tests on six compounds, our DFT code and VASP differed by 0.01 eV per atom on average in the coupling's effect on the formation energy.", "The hull is built from a list of measured and predicted phases of these elements, in the same method. Most of those were relaxed by a learned potential and then loosely by DFT, which in a few left the potential's cell as it was.", "In our tests the cohesive energies of 22 transition metals missed by 0.4 eV per atom on average, and a compound carries its elements' errors in proportion.", "A label such as In1 counts that element's sites, in the structure's order.", "The formation energy is relative to bcc Na, hcp Sc (ferromagnetic in r²SCAN+rVV10, unlike the real metal; the moments lower that metal by about 40 meV per Sc atom), fcc In and solid I₂.", "Our list of phases has no other structure of this formula, so none was compared.", "The gap of a halide in r²SCAN+rVV10 is typically 25 to 35% too narrow, by our tests.", "With spin–orbit coupling a gap in r²SCAN+rVV10 is usually too narrow, so it needn't be nearer the real one than the gap without."], "structure": {"cell": {"a": 8.254, "c": 19.847}, "sites": [["Na", "3a", 0, 0, 0], ["Sc", "3a", 0, 0, 0.4946], ["In", "3a", 0, 0, 0.2787], ["In", "3a", 0, 0, 0.7895], ["I", "9b", 0.0143, 0.4185, 0.2411], ["I", "9b", 0.0818, 0.72, 0.0746]], "relaxed_in": "r²SCAN+rVV10", "before_relaxation": {"source": "a calculated one from the Alexandria database", "space_group": "R3", "cell": {"a": 8.33, "c": 20.921}, "sites": [["Na", "3a", 0, 0, 0], ["Sc", "3a", 0, 0, 0.4938], ["In", "3a", 0, 0, 0.289], ["In", "3a", 0, 0, 0.7971], ["I", "9b", 0.0178, 0.4157, 0.2377], ["I", "9b", 0.079, 0.7144, 0.0766]]}}, "values": {"formation_energy_eV_per_atom": -1.027, "energy_above_hull_meV_per_atom": 50, "cohesive_energy_eV_per_atom": 2.96, "band_gap_eV": 2.1, "gap_is_direct": false, "least_direct_gap_eV": 2.22, "density_g_per_cm3": 4.51, "volume_Å3_per_atom": 39.03, "magnetic_order": "none", "formation_energy_with_spin_orbit_eV_per_atom": -1.01, "band_gap_with_spin_orbit_eV": 1.98, "least_direct_gap_with_spin_orbit_eV": 2.03, "dimensions_of_bonding": 3, "is_polar": true, "nearest_neighbours_Å": {"Sc–I": 2.87, "Na–I": 3.09, "In–I": 3.45}, "neighbours": {"Na": "6 I (3 at 3.09 and 3 at 3.17 Å) [NaI₆ octahedron, angles 85 to 99°]", "Sc": "6 I (3 at 2.87 and 3 at 2.89 Å) [ScI₆ octahedron]", "In1": "6 I (3 at 3.46 and 3 at 3.48 Å)", "In2": "6 I (3 at 3.45 and 3 at 3.50 Å)", "I1": "1 Sc at 2.87 Å, 1 Na at 3.17 Å and 2 In at 3.48 and 3.50 Å", "I2": "1 Sc at 2.89 Å, 1 Na at 3.09 Å and 2 In at 3.45 and 3.46 Å"}, "lowest_mixture_of_other_formulas": [{"formula": "InI", "space_group": "Cmcm", "share_of_atoms": 0.4, "formation_energy_eV_per_atom": -0.522, "structure_is_from": "the Materials Project"}, {"formula": "ScI3", "space_group": "R-3", "share_of_atoms": 0.4, "formation_energy_eV_per_atom": -1.437, "structure_is_by_analogy": true}, {"formula": "NaI", "space_group": "Fm-3m", "share_of_atoms": 0.2, "formation_energy_eV_per_atom": -1.472, "structure_is_from": "the Materials Project"}], "energy_above_that_mixture_meV_per_atom": 50}, "notes_on_the_results": {"notes": ["Through its 6 I, Na shares a face with 1 In, edges with 3 In, and corners with 6 Sc and 3 In. Through its 6 I, Sc shares a face with 1 In, edges with 3 In, and corners with 6 Na and 3 In. Through its 6 I, In1 shares a face with 1 Sc, edges with 3 Na, and corners with 3 Sc and 6 In (In–I–In 109 to 118°). Through its 6 I, In2 shares a face with 1 Na, edges with 3 Sc, and corners with 3 Na and 6 In (In–I–In 109 to 118°).", "No moments survive from a start with parallel spins.", "The band gap is indirect, from the zone-boundary point k = (0, 0, 1.5) to Γ. The least direct gap lies at a point near k = (0.29, −0.06, 0.15). Here k is in the reciprocal axes of the conventional cell."], "on_the_method": {"known_error": "On compounds with a large volume per atom in our tests, it missed measured formation enthalpies by 0.06 eV per atom and volumes by 1.7% on average. Its competing phases and elements may have used any of our builds. Put on one zero, their energies agreed within 0.13 meV per atom in nine of ten, but about one magnetic run in fifty ended in another state."}}, "run_times": {"relaxation_and_ground_state": ["The learned potential PET-MAD, first guess at the structure, which DFT may not use (10 atoms): 9 s on 4 vCPUs (AMD EPYC).", "Our DFT code, r²SCAN+rVV10 single point, 2 runs (10 atoms): 12 s (16 k-points) and 21 s (3×3×3 k-mesh, spin-polarised) on 4 vCPUs (Intel Xeon).", "Our DFT code, r²SCAN+rVV10 relaxation (10 atoms, 3×3×3 k-mesh, 7 steps): 46 s on 4 vCPUs (Intel Xeon).", "Our DFT code, r²SCAN+rVV10 relaxation (10 atoms, 5×5×5 k-mesh, 2 steps): 17 s on 16 vCPUs (Intel Xeon).", "Our DFT code, r²SCAN+rVV10 single point with band energies, 2 runs (10 atoms, 3×3×3 k-mesh): 10 s (bands at 43 k-points) and 14 s (bands at 57 k-points) on 16 vCPUs (Intel Xeon).", "Our DFT code, r²SCAN+rVV10 single point with band energies (10 atoms, 3×3×3 k-mesh, bands at 22 k-points): 33 s on 4 vCPUs (Intel Xeon).", "Our DFT code, r²SCAN+rVV10+SOC single point with band energies, 2 runs (10 atoms, 16 k-points): 15 s (with a search for the band edges over many further k-points) and 17 s (bands at 10 k-points) on 16 vCPUs (Intel Xeon).", "Together these used 28 vCPU-minutes."]}}